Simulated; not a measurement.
{"formula": "K2TcCl6", "space_group": "Fm-3m", "property": "band gap", "method": {"name": "HSE06, without phonons or spin–orbit coupling", "program": "dft", "known_error": "In our one test on a magnet of a 4d or 5d metal HSE06's gap was about 2 eV wider than the measured one, and in 44 magnetic insulators of 3d metals it missed by 0.7 eV on average."}, "notes": ["Whether the gap is direct is judged in the zone of the magnetic cell, which is twice as large as the crystal's primitive cell and folds its bands.", "Excitations within a partly filled d shell can absorb light far below this gap.", "The remaining notes are on the crystal's structure and ground state.", "r²SCAN+rVV10 can choose the wrong magnetic order, or give one to a crystal that really has none."], "structure": {"cell": {"a": 9.712}, "sites": [["K", "8c", 0.25, 0.25, 0.25], ["Tc", "4a", 0, 0, 0], ["Cl", "24e", 0.2426, 0, 0]], "relaxed_in": "r²SCAN+rVV10", "starting_structure": "a calculated one from the Materials Project"}, "values": {"band_gap_eV": 3.04, "gap_type": "indirect", "least_direct_gap_eV": 3.25}, "ground_state": {"method": "r²SCAN+rVV10", "program": "dft", "energy_above_hull_meV_per_atom": 0, "band_gap_eV": 1.85, "magnetic_order": "antiferromagnetic"}, "run_times": {"this_property": ["HSE06 single point with band energies (18 atoms, 3×3×3 k-mesh, bands at 7 k-points, spin-polarised): 50 s on 16 vCPUs (AMD EPYC)."]}}